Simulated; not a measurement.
{"series": "Adatoms on one layer of pseudomorphic Cu on Ru(0001)", "what_changes": "the adatom", "about": "These values are gathered from the members' own records, and the series may have further members that aren't given here. A pair of members is compared in the methods that have both. The methods disagree on it if two put it in opposite orders, each by more than any stated margin, and it's otherwise too close to tell if one is within that margin. Signs are counted likewise. A percentage is null where the mean size is within the margin. Agreement between methods doesn't show that they're right.", "quantities": [{"quantity": "barrier for hopping, in the easiest direction, in eV", "methods_and_checks": ["Plane-wave PAW in the DFT code. Sites and paths were searched on a learned potential that was corrected to each member's first method, and were converged in every semilocal one, while any hybrid's values are single points. A barrier for hopping is the highest saddle on the lowest route that was found from the adatom's lowest site to a copy of it, less that site's energy. On flat faces, mostly of metals, r²SCAN+rVV10's barriers have a median error of 26% against 87 measurements, which misses our mark of 20%. No strained, capped, alloyed or partly covered metal was among them."], "members": [{"member": "Co", "note": "Its own record lists a doubt, and the adatom is only metastable on the surface.", "r²SCAN+rVV10": 0.073, "PBEsol": 0.282, "RPBE": 0.077}, {"member": "Cu", "r²SCAN+rVV10": 0.085, "PBEsol": 0.088, "RPBE": 0.08}], "agreement": {"margin": 0.02, "all methods": {"on_each_member's_sign": {"agree": 2, "disagree": 0}, "on_each_pair's_order": {"agree": 0, "disagree": 0, "too_close_to_tell": 1}}, "PBEsol against r²SCAN+rVV10": {"on_each_member's_sign": {"agree": 2, "disagree": 0}, "on_each_pair's_order": {"agree": 0, "disagree": 0, "too_close_to_tell": 1}, "mean_difference": 0.106, "mean_absolute_difference_as_percent_of_the_mean_size": 134.2, "mean_absolute_difference_in_changes_between_members_as_percent_of_their_mean_size": null}, "RPBE against r²SCAN+rVV10": {"on_each_member's_sign": {"agree": 2, "disagree": 0}, "on_each_pair's_order": {"agree": 0, "disagree": 0, "too_close_to_tell": 1}, "mean_difference": -0.0005, "mean_absolute_difference_as_percent_of_the_mean_size": 5.7, "mean_absolute_difference_in_changes_between_members_as_percent_of_their_mean_size": null}}}, {"quantity": "adsorption energy, in eV", "methods_and_checks": ["Plane-wave PAW in the DFT code. Sites and paths were searched on a learned potential that was corrected to each member's first method, and were converged in every semilocal one, while any hybrid's values are single points. An adsorption energy is from the clean slab and the free atom, and is negative where the atom binds. Against 26 measured adsorption energies of metal atoms, nearly all on metals, r²SCAN+rVV10's median error is 26% (0.53 eV; always guessing the measured median gives 15%), and it binds too strongly in 21. That misses our mark of 10%."], "members": [{"member": "Co", "note": "Its own record lists a doubt, and the adatom is only metastable on the surface.", "r²SCAN+rVV10": -3.255, "PBEsol": -3.697, "RPBE": -2.484}, {"member": "Cu", "r²SCAN+rVV10": -3.252, "PBEsol": -3.189, "RPBE": -2.376}, {"member": "Mo", "note": "Its own record lists a doubt, and the adatom is only metastable on the surface. A rearranged structure has an adsorption energy of -4.76 eV in r²SCAN+rVV10.", "r²SCAN+rVV10": -3.163, "PBEsol": -4.22, "RPBE": -2.572}, {"member": "Ru", "note": "Its own record lists a doubt, and the adatom is only metastable on the surface. A rearranged structure has an adsorption energy of -5.30 eV in r²SCAN+rVV10.", "r²SCAN+rVV10": -4.146, "PBEsol": -5.091, "RPBE": -3.255}, {"member": "W", "note": "Its own record lists a doubt, and the adatom is only metastable on the surface. A rearranged structure has an adsorption energy of -6.88 eV in r²SCAN+rVV10.", "r²SCAN+rVV10": -4.939, "PBEsol": -5.753, "RPBE": -4.061}], "agreement": {"margin": 0.02, "all methods": {"on_each_member's_sign": {"agree": 5, "disagree": 0}, "on_each_pair's_order": {"agree": 7, "disagree": 2, "too_close_to_tell": 1}}, "PBEsol against r²SCAN+rVV10": {"on_each_member's_sign": {"agree": 5, "disagree": 0}, "on_each_pair's_order": {"agree": 7, "disagree": 2, "too_close_to_tell": 1}, "mean_difference": -0.639, "mean_absolute_difference_as_percent_of_the_mean_size": 17.7, "mean_absolute_difference_in_changes_between_members_as_percent_of_their_mean_size": 61.7}, "RPBE against r²SCAN+rVV10": {"on_each_member's_sign": {"agree": 5, "disagree": 0}, "on_each_pair's_order": {"agree": 7, "disagree": 2, "too_close_to_tell": 1}, "mean_difference": 0.801, "mean_absolute_difference_as_percent_of_the_mean_size": 21.4, "mean_absolute_difference_in_changes_between_members_as_percent_of_their_mean_size": 15.9}}}]}